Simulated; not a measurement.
{"formula": "Mn3FeN3", "space_group": "P6_3/mmc", "property": "electric field gradients and quadrupole couplings", "method": {"name": "r²SCAN", "program": "dft", "known_error": "In our tests on 74 crystals, none a known magnet or with a U, 83 quadrupole couplings lay typically 10% from the measured ones, but small ones can be far off, and in four salts with nearly degenerate d orbitals Fe's Mössbauer splittings were mostly 1.6 to 3 times too large."}, "notes": ["The gradients are for atoms at rest. Vzz is the tensor's principal value of largest size. A coupling is the size of eQVzz/h, for the isotope's tabulated quadrupole moment Q (Stone, IAEA, INDC(NDS)-0833, 2021).", "The gradients are those of the magnetic state, whose order, uneven filling of the orbitals or slight distortion can give a site a gradient or an asymmetry that the structure's symmetry forbids. Where it makes a site's atoms differ, the largest is given. An NQR line leaves out the hyperfine field of that order, which would split it.", "The remaining notes are on the crystal's structure and ground state.", "r²SCAN can give a metal moments that are too large, or that the real one lacks, and can choose the wrong order.", "r²SCAN's large moments on Mn made several metals' volumes over 5% too large in our tests.", "r²SCAN puts the magnetic metals Cr, Fe and Co too low in energy beside many of their compounds, so this crystal's energy above the hull may be too high."], "caution": "Some of these results are doubtful; see the notes after them.", "values": {"sites": {"Mn": {"Vzz_1e21_V_per_m2": -5.03, "asymmetry": 0.84, "Vzz_axis": "along c (towards a neighbouring N)", "isotope": "55Mn", "quadrupole_coupling_size_MHz": 40.2, "highest_NQR_line_MHz": 10.9}, "Fe": {"Vzz_1e21_V_per_m2": 5.53, "asymmetry": 0.0}, "N": {"Vzz_1e21_V_per_m2": -0.54, "asymmetry": 0.6, "isotope": "14N", "quadrupole_coupling_size_MHz": 0.269, "highest_NQR_line_MHz": 0.242}}}, "structure": {"cell": {"a": 6.91, "c": 3.933}, "sites": [["Mn", "6h", 0.8335, 0.667, 0.25], ["Fe", "2c", "1/3", "2/3", 0.25], ["N", "6h", 0.1751, 0.3502, 0.25]], "relaxed_in": "r²SCAN", "starting_structure": "a calculated one from the Materials Project"}, "ground_state": {"method": "r²SCAN", "program": "dft", "energy_above_hull_meV_per_atom": 90, "magnetic_order": "antiferromagnetic"}, "notes_on_the_results": {"notes": ["By Löwdin's projections, Mn's d orbitals hold 5.42 electrons, and dxy + dx²−y² − (dxz + dyz)/2 − dz² is +0.09, with z along the axis of Vzz. These counts move charge from anions to cations, so they compare only between sites with like neighbours, and to about 0.03 electron. A positive imbalance makes Vzz more positive, but uneven p orbitals, which aren't counted, often outweigh it.", "At Fe and N, a coarser mesh of k-points may change the gradient by up to a quarter, or by 0.04 × 10²¹ V/m² where it is small.", "Where the asymmetry is near 1, Vzz's sign and axis say little.", "The remaining notes are on the crystal's structure and ground state.", "In its magnetic order, a distortion shifts atoms by up to 0.08 Å, which is averaged out in the structure that is given."]}, "run_times": {"this_property": ["r²SCAN single point with electric field gradients, 2 runs (28 atoms, spin-polarised): 31 s (448 k-points) and 62 s (180 k-points) on 16 vCPUs.", "r²SCAN single point (28 atoms, 7×7×7 k-mesh, spin-polarised): 98 s on 16 vCPUs (Intel Xeon).", "Together these used 51 vCPU-minutes."]}}